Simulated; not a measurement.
{"formula": "HgZn2Te3", "space_group": "Cc", "property": "point defect", "of": {"defect": "Zn vacancy", "site": ["Zn", "4a", 0.0021, 0.2538, 0.5027]}, "method": {"name": "r²SCAN+rVV10 supercell at one k-point, searched from several starting structures in PBEsol, corrected for its size, and set against HSE06's band edges", "program": "VASP 6.6.1, with our DFT code for the band edges and the permittivity, and pydefect 0.10.1 for the correction"}, "notes": ["Charges from +2 to −2 were calculated, in a supercell of 48 atoms whose images lie 11.6 Å apart. There, at one mean-value k-point, away from Γ, VASP relaxed 22 defect structures with PBEsol, and then, with r²SCAN+rVV10, the best at each charge that the defect held. A relaxation stops, often at its first step in the second functional, once it is predicted to gain under 4 meV more in the first or 8 meV in the second, and that gain is counted. One that runs out of steps may have up to 50 meV left. The size correction (after Kumagai and Oba) uses a static permittivity of 13.3 to 13.6 by axis. Of two sites it is on the one that is lowest at a charge of −2, by 0.02 eV in PBEsol. Its other charges were started only there, and on another site its levels may differ.", "At a charge of 0 or above, the vacancy's holes can bond the anions around it in many ways. So further starting structures brought those anions together, or moved one towards the empty site. The most promising new structures, if any, were also relaxed in r²SCAN+rVV10, and count where it finds them clearly lower. A still lower one isn't ruled out.", "Only the nearest neighbours are listed, so longer bonds may be left out.", "The remaining notes are on the crystal's structure and ground state.", "Without spin–orbit coupling, a narrow gap in r²SCAN+rVV10 of a compound of Sb, Te, Hg or Tl can be too wide as well as too narrow.", "With spin–orbit coupling a gap in r²SCAN+rVV10 is usually too narrow, so it needn't be nearer the real one than the gap without."], "values": {"host_band_gap_eV": 1.44, "stable_charges": [0, -1, -2], "transition_levels": [{"charges": "0/-1", "above_valence_band_eV": 0.03, "below_conduction_band_eV": 1.41, "kind": "shallow acceptor"}, {"charges": "-1/-2", "above_valence_band_eV": 0.11, "below_conduction_band_eV": 1.33, "kind": "shallow acceptor"}], "formation_energy_with_fermi_level_at_valence_band_top_eV": {"+2": 1.83, "0": 1.76, "-1": 1.79, "-2": 1.9}, "formation_energy_with_fermi_level_in_mid_gap_eV": 0.46, "growth_for_these_energies": {"favours_the_defect": "most", "chemical_potentials_from_elements_at_0_K_eV": {"Zn": -1.07}, "in_equilibrium_with": ["elemental Te", "solid ZnTe from the Materials Project"]}, "opposite_growth": {"chemical_potentials_from_elements_at_0_K_eV": {"Zn": -0.75}, "in_equilibrium_with": ["elemental Hg", "solid HgTe from the Materials Project", "solid ZnTe from the Materials Project"], "adds_to_formation_energy_eV": 0.32}}, "structure": {"cell": {"a": 7.609, "b": 13.22, "c": 7.603, "beta": 109.23}, "sites": [["Hg", "4a", 0, 0.0868, 0], ["Zn", "4a", 0.0021, 0.2538, 0.5027], ["Zn", "4a", 0.0018, 0.417, 0.0013], ["Te", "4a", 0.1088, 0.418, 0.3689], ["Te", "4a", 0.1344, 0.2604, 0.871], ["Te", "4a", 0.1372, 0.0925, 0.3911]], "relaxed_in": "r²SCAN+rVV10", "starting_structure": "a calculated one from the Alexandria database"}, "ground_state": {"method": "r²SCAN+rVV10", "program": "our DFT code", "energy_above_hull_meV_per_atom": 4, "magnetic_order": "none"}, "notes_on_the_results": {"notes": ["Aligned by the mean electrostatic potential, HSE06's valence-band top lies 0.23 eV below r²SCAN+rVV10's, and its conduction-band bottom 0.24 eV above r²SCAN+rVV10's, whose gap is 0.97 eV with the supercell's settings. These values leave out spin–orbit coupling, which narrows the ground state's gap by 0.26 eV. Unless it is said below, a deep level stays put while those edges move, so its depth changes by that edge's shift.", "The level (0/−1) is shallow: no deeper state of its hole was found by a search that began in PBEsol, and a hydrogen-like model with a calculated band mass of 0.38 free-electron masses binds it by roughly 0.029 eV. The level (−1/−2) is shallow: no deeper state of its hole was found by a search that began in PBEsol, and a hydrogen-like model with a calculated band mass of 0.38 free-electron masses binds it by roughly 0.11 eV. No positive state was found to be stable in the gap (though +2 misses by only 0.07 eV).", "At a charge of −2, its 4 nearest Te (at first 2.64 Å away) move about 0.2 Å inwards.", "At a charge of +2 it or the atoms near it can rearrange, but the best such structure that was found misses being stable by 0.07 eV where it comes nearest: one Te atom nearby moves 1.7 Å towards the site, and then has 3 Te at 2.89 to 3.51 Å and 1 Hg at 2.94 Å.", "These energies put the crystal 4 meV per atom above its competing phases of other formulas, which is within the functional's error, so it is taken as level with them, which narrows the chemical potentials' range or fixes them.", "With the Fermi level less than 0.49 eV below the conduction-band bottom its energy is below zero, so it would form until it had pushed the Fermi level back."], "on_the_method": {"known_error": "This sort of defect wasn't checked systematically, but donors' levels deeper than 0.1 eV were 0.4 eV from measured ones on average, and anion vacancies' 0.6 eV; formation energies were 0.5 eV off for Schottky and Frenkel pairs, nearly all in halides, and a like calculation of neutral oxygen vacancies was 0.8 eV off."}}, "run_times": {"this_property": ["Our DFT code, r²SCAN single point, 2 runs (12 atoms): 9 s (3×3×3 k-mesh) and 48 s (5×5×5 k-mesh) on 4 vCPUs.", "Our DFT code, r²SCAN single point with band energies (12 atoms, 4×4×4 k-mesh, bands at 94 k-points): 43 s on 4 vCPUs (Intel Xeon 6975P-C).", "Our DFT code, r²SCAN single point with band energies (12 atoms, 4×4×4 k-mesh, bands at 5 k-points): 3 s on one H100 GPU.", "Our DFT code, HSE06 single point (12 atoms, 36 k-points): 3.5 min on 16 vCPUs (Intel Xeon).", "Our DFT code, r²SCAN single point with band energies (12 atoms, 4×4×4 k-mesh, bands at 4 k-points): 14 s on 4 vCPUs (AMD EPYC 9R45).", "Our DFT code, r²SCAN DFPT Γ-point phonons, permittivity and Born charges with their ground state (12 atoms, 4×4×4 k-mesh, further k-points of its own for the field's response): 18 min on 4 vCPUs (Intel Xeon 6975P-C).", "pydefect, finite-size charge corrections, 12 runs: 2 s each on 4 vCPUs, summing to 24 s.", "Its runs, timed or not, include those on the perfect crystal, and any on an element, but not those behind its hull of competing phases."]}}